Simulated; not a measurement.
{"formula": "Y3SBr7", "space_group": "P3m1", "property": "one free layer's structure and bands, and the energy to peel it off the crystal", "method": {"name": "r²SCAN+rVV10, with HSE06 for the gap that is marked so", "program": "dft", "known_error": "In our tests its exfoliation energies lay within the wide scatter of measurements for three crystals and 35% under the one measurement for a fourth, the gaps of 11 monolayers were on average a fifth narrower than tunnelling spectra give on a substrate (which itself narrows them), and the ionisation energies of three dichalcogenides were within 0.15 eV of the usual values on a substrate, so that with the narrow gaps their affinities came out 0.4 to 0.6 eV too large, while wide-gap BN's ionisation energy was 1.5 eV too small. Those tests were all without HSE06."}, "notes": ["The layer is polar, so its ionisation energies and affinities are for its lower face and then its upper one, by the heights in its structure.", "The layer's values leave out spin–orbit coupling.", "The shortest contact between the crystal's layers is Br–Br.", "The layer was relaxed with about 14 Å of vacuum between its images, keeping its symmetry, and wasn't tested for distortions or unstable vibrations. Its cell is converged to about 0.3% by its stress, with any steps made between relaxations in fixed cells.", "The space group and the ground state are the bulk crystal's, as are the sizes of the errors in the later notes, though their warnings about the method hold for the layer too.", "The remaining notes are on the crystal's structure and ground state.", "The gap of a halide in r²SCAN+rVV10 is typically 25 to 35% too narrow, by our tests."], "caution": "Some of these results are doubtful; see the notes after them.", "structure": {"free_layer": {"layer_group_in_its_standard_setting": "p3m1", "cell": {"a": 8.12, "b": 8.12, "gamma": 120.0}, "columns": ["element", "x", "y", "height_Å"], "atoms": [["Y", 0.3197, 0.1599, 0.084], ["Y", 0.8401, 0.1599, 0.084], ["Y", 0.8401, 0.6803, 0.084], ["S", 0.0, 0.0, 1.437], ["Br", 0.6667, 0.3333, -1.576], ["Br", 0.164, 0.328, -1.558], ["Br", 0.164, 0.836, -1.558], ["Br", 0.672, 0.836, -1.558], ["Br", 0.5041, 0.0082, 1.576], ["Br", 0.5041, 0.4959, 1.576], ["Br", 0.9918, 0.4959, 1.576]], "relaxed_in": "r²SCAN+rVV10"}, "bulk_crystal": {"cell": {"a": 8.108, "c": 6.252}, "sites": [["Y", "3d", 0.1597, 0.8403, 0], ["S", "1a", 0, 0, 0.2177], ["Br", "1b", "1/3", "2/3", 0.7376], ["Br", "3d", 0.4968, 0.5032, 0.2393], ["Br", "3d", 0.8355, 0.1645, 0.7381]], "relaxed_in": "r²SCAN+rVV10", "starting_structure": "a calculated one, made by putting other elements into a structure from the Materials Project or the Crystallography Open Database and relaxing it with the learned potential PET-OMat"}}, "values": {"exfoliation_energy_meV_per_Å2": 11.2, "exfoliation_energy_meV_per_atom": 58, "layer_band_gap_eV": 3.93, "layer_gap_is_direct": null, "layer_least_direct_gap_eV": 3.99, "layer_least_direct_gap_at": "Γ", "layer_band_gap_hse06_eV": 4.64, "layer_ionisation_energy_eV": [7.55, 7.76], "layer_electron_affinity_eV": [3.63, 3.83], "layer_step_in_vacuum_level_eV": 0.21, "layer_magnetic_order": "none", "layer_thickness_between_outermost_nuclei_Å": 3.15, "layer_strain_when_freed_percent": 0.2, "layer_spacing_in_the_crystal_Å": 6.25, "shortest_contact_between_layers_Å": 3.87}, "ground_state": {"method": "r²SCAN+rVV10", "program": "dft", "energy_above_hull_meV_per_atom": 28, "magnetic_order": "none"}, "notes_on_the_results": {"notes": ["The layer's gap comes out indirect, with its valence top at M and its conduction bottom at Γ, but by under 0.1 eV, too little for the method to settle.", "In HSE06, by the DFT code, at the same positions and without spin–orbit coupling or a dipole correction, the layer's gap is 4.64 eV, direct or nearly so. The crystal's gap in HSE06 is 4.29 eV."]}, "run_times": {"this_property": ["r²SCAN+rVV10 single point, 8 runs (11 atoms): from 5 s to 20 s (both of those: 45 k-points) on 4 vCPUs, summing to 1.8 min.", "r²SCAN+rVV10 relaxation in a fixed cell, 3 runs (11 atoms, 9 k-points, cell with vacuum, 4 steps): 13 to 30 s each on 4 vCPUs, summing to 66 s.", "r²SCAN+rVV10 single point with band energies, 3 runs (11 atoms, 9 k-points, cell with vacuum): from 9 s (bands at 44 k-points) to 25 s (bands at 61 k-points) on 16 vCPUs, summing to 53 s.", "HSE06 single point with band energies (11 atoms, 9 k-points, bands at 3 k-points, cell with vacuum): 26 s on 32 vCPUs (Intel Xeon).", "HSE06 single point with band energies (11 atoms, 18 k-points, bands at 1 k-point): 8 s on 16 vCPUs (AMD EPYC).", "Together these used 42 vCPU-minutes."]}}